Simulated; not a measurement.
{"formula": "Cu2Cr3TaS8", "space_group": "Pm", "property": "altermagnetism and spin splitting", "method": {"name": "r²SCAN", "program": "dft", "known_error": "Its classing of a given order agreed with a second analysis for all 137 antiferromagnets in our tests, so it is as sure as the calculated order and structure."}, "notes": ["These values belong to the calculated collinear order, which may well not be the real one, and another order would have others.", "The values leave out spin–orbit coupling.", "The remaining notes are on the crystal's structure and ground state.", "Without a U, r²SCAN can turn an insulating sulfide or selenide with moments into a metal, as r²SCAN did GaV₄S₈ in our tests, though most such metals had no gap in HSE06 either.", "r²SCAN can give a metal moments that are too large, or that the real one lacks, and can choose the wrong order."], "caution": "The crystal's structure or ground state is in some doubt; see the notes after the results.", "structure": {"cell": {"a": 5.947, "b": 3.453, "c": 12.438, "beta": 100.42}, "sites": [["Cu", "1a", 0, 0, 0], ["Cu", "1b", 0.37, 0.5, 0.5828], ["Cr", "1a", 0.428, 0, 0.2952], ["Cr", "1a", 0.9519, 0, 0.7825], ["Cr", "1b", 0.4175, 0.5, 0.8015], ["Ta", "1b", 0.8943, 0.5, 0.2916], ["S", "1a", 0.0513, 0, 0.1802], ["S", "1a", 0.309, 0, 0.9102], ["S", "1a", 0.5602, 0, 0.6859], ["S", "1a", 0.7943, 0, 0.4144], ["S", "1b", 0.0601, 0.5, 0.674], ["S", "1b", 0.2993, 0.5, 0.4024], ["S", "1b", 0.5368, 0.5, 0.1762], ["S", "1b", 0.8084, 0.5, 0.8989]], "relaxed_in": "r²SCAN", "starting_structure": "a calculated one from the Alexandria database"}, "values": {"is_altermagnet": false, "largest_spin_moment_within_a_sphere_μB": 2.66}, "ground_state": {"method": "r²SCAN", "program": "dft", "energy_above_hull_meV_per_atom": 82, "magnetic_order": "antiferromagnetic", "kind_of_order_is_decided_in_this_method": false}, "notes_on_the_results": {"notes": ["In the calculated order, spins are opposed in all of the Cr2–Cr3 pairs at 3.24 Å and in none of the Cr1–Cr1 pairs at 3.45 Å. An element's sites are numbered as they come in the structure. The real crystal's pattern can be another.", "It isn't an altermagnet, since a translation takes one spin's atoms to the other's, which makes the two spins' bands the same at every k-point. None of the orders that were searched is one.", "The remaining notes are on the crystal's structure and ground state.", "The crystal lies 82 meV per atom above another structure of this formula, one from the Materials Project in space group Pmna.", "The magnetic order is undecided, since the lowest states are too close to rank with confidence.", "Against the structure on which the magnetic orders were first compared, the lowest one's relaxation strains the crystal by up to 1.2% and shifts atoms by up to 0.07 Å."]}}